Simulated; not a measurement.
{"formula": "Sc8GaAl2", "space_group": "Immm", "property": "altermagnetism and spin splitting", "method": {"name": "r²SCAN", "program": "dft", "known_error": "Its classing of a given order agreed with a second analysis for all 137 antiferromagnets in our tests, so it is as sure as the calculated order and structure."}, "notes": ["These values belong to the calculated collinear order, which may well not be the real one, and another order would have others.", "The remaining notes are on the crystal's structure and ground state.", "r²SCAN can give a metal moments that are too large, or that the real one lacks, and can choose the wrong order."], "structure": {"cell": {"a": 4.685, "b": 7.43, "c": 13.853}, "sites": [["Sc", "4g", 0, 0.2987, 0], ["Sc", "4i", 0, 0, 0.1498], ["Sc", "8l", 0, 0.2187, 0.347], ["Ga", "2b", 0, 0.5, 0.5], ["Al", "4j", 0.5, 0, 0.3075]], "relaxed_in": "r²SCAN", "starting_structure": "a calculated one from the Alexandria database"}, "values": {"is_altermagnet": false, "largest_spin_moment_within_a_sphere_μB": 0.55}, "ground_state": {"method": "r²SCAN", "program": "dft", "energy_above_hull_meV_per_atom": 95, "magnetic_order": "antiferromagnetic"}, "notes_on_the_results": {"notes": ["In the calculated order, spins are parallel out to 3.16 Å, and opposed in all of the Sc2–Sc3 pairs at 3.18 Å and in none of the Sc3–Sc3 pairs at 3.25 Å. An element's sites are numbered as they come in the structure. The real crystal's pattern can be another.", "It isn't an altermagnet, since a translation takes one spin's atoms to the other's, which makes the two spins' bands the same at every k-point. None of the orders that were searched is one."]}}